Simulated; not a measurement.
{"formula": "InSiO3", "space_group": "P-31m", "property": "infrared spectrum", "method": {"name": "r²SCAN, from the harmonic vibrations at Γ and the Born charges", "program": "dft", "known_error": "In our tests of r²SCAN on 200 measured infrared and Raman lines of 41 crystals, half of the frequencies were within 1.6% and nine in ten within 7%, soft ones worst, but no intensity was compared with a measurement."}, "notes": ["By symmetry, the optical modes are 3A1g + 5Eg, seen in Raman spectra alone; 3A2u + 4Eu, seen in infrared spectra alone; and A1u + 2A2g, seen in neither.", "Only a few kinds of bond are examined in naming a mode's motion, so it may also stretch others.", "The lines are at their harmonic, transverse frequencies. Stability away from Γ wasn't calculated. Intensities are areas, averaged over directions and for a mole of the formula as it's written. A relative one has the largest as 100, and is null where symmetry forbids the line. Brackets give the direction of the field that is absorbed. Only the main shares of the kinetic energy are given.", "The remaining notes are on the crystal's structure and ground state.", "The gap in r²SCAN is typically 20 to 30% too narrow, by our tests."], "structure": {"cell": {"a": 4.75, "c": 6.827}, "sites": [["In", "2e", 0, 0, 0.3007], ["Si", "2c", "1/3", "2/3", 0], ["O", "6k", 0.379, 0, 0.1437]], "relaxed_in": "r²SCAN", "starting_structure": "a calculated one from the Alexandria database"}, "values": {"infrared_active_lines": 7, "strongest_line_cm-1": 607, "its_intensity_km_per_mol": 2731, "total_intensity_km_per_mol": 4401, "highest_polar_longitudinal_frequency_cm-1": 921, "lines": [{"frequency_cm-1": 133, "symmetry": "Eg", "relative_intensity": null, "raman_active": true, "kinetic_energy": "In 97%"}, {"frequency_cm-1": 176, "symmetry": "A2u (∥ c)", "relative_intensity": 5, "raman_active": false, "kinetic_energy": "O 53%, In 34%"}, {"frequency_cm-1": 220, "symmetry": "Eu (⊥ c)", "relative_intensity": 6, "raman_active": false, "kinetic_energy": "O 43%, In 37%, Si 20%"}, {"frequency_cm-1": 242, "symmetry": "A1g", "relative_intensity": null, "raman_active": true, "kinetic_energy": "In 98%"}, {"frequency_cm-1": 307, "symmetry": "Eg", "relative_intensity": null, "raman_active": true, "kinetic_energy": "O 97%"}, {"frequency_cm-1": 369, "symmetry": "A2g", "relative_intensity": null, "raman_active": false, "kinetic_energy": "Si 95%"}, {"frequency_cm-1": 424, "symmetry": "Eu (⊥ c)", "relative_intensity": 3, "raman_active": false, "kinetic_energy": "O 79%, Si 20%"}, {"frequency_cm-1": 460, "symmetry": "A1g", "relative_intensity": null, "raman_active": true, "kinetic_energy": "O 99%"}, {"frequency_cm-1": 499, "symmetry": "A2u (∥ c)", "relative_intensity": 2, "raman_active": false, "kinetic_energy": "O 85%"}, {"frequency_cm-1": 519, "symmetry": "Eg", "relative_intensity": null, "raman_active": true, "kinetic_energy": "O 96%", "motion": "stretches Si–O"}, {"frequency_cm-1": 607, "symmetry": "Eu (⊥ c)", "relative_intensity": 100, "raman_active": false, "kinetic_energy": "O 54%, Si 46%", "motion": "stretches Si–O"}, {"frequency_cm-1": 607, "symmetry": "Eg", "relative_intensity": null, "raman_active": true, "kinetic_energy": "Si 93%", "motion": "stretches Si–O"}, {"frequency_cm-1": 646, "symmetry": "Eu (⊥ c)", "relative_intensity": 0, "raman_active": false, "kinetic_energy": "O 99%"}, {"frequency_cm-1": 683, "symmetry": "A2g", "relative_intensity": null, "raman_active": false, "kinetic_energy": "O 95%", "motion": "stretches Si–O"}, {"frequency_cm-1": 739, "symmetry": "A1u", "relative_intensity": null, "raman_active": false, "kinetic_energy": "O 100%", "motion": "stretches Si–O"}, {"frequency_cm-1": 781, "symmetry": "A2u (∥ c)", "relative_intensity": 45, "raman_active": false, "kinetic_energy": "Si 63%, O 37%", "motion": "stretches Si–O"}, {"frequency_cm-1": 822, "symmetry": "Eg", "relative_intensity": null, "raman_active": true, "kinetic_energy": "O 97%", "motion": "stretches Si–O"}, {"frequency_cm-1": 822, "symmetry": "A1g", "relative_intensity": null, "raman_active": true, "kinetic_energy": "O 99%"}]}, "ground_state": {"method": "r²SCAN", "program": "dft", "energy_above_hull_meV_per_atom": 74, "magnetic_order": "none"}, "notes_on_the_results": {"notes": ["The Born charges, as means over directions and each element's atoms, are 2.50 for In, 3.87 for Si and −2.12 for O. A line's dipole needn't follow from the mean Born charges, since their principal values run from −2.88 to −1.39 for O.", "The remaining notes are on the crystal's structure and ground state.", "The crystal's relaxation began in space group P-1 with 10 atoms in the primitive cell, and ended within 0.03 Å of the higher symmetry of space group P-31m."]}, "run_times": {"this_property": ["r²SCAN DFPT Γ-point phonons, permittivity and Born charges with their ground state (10 atoms, 75 k-points, further k-points of its own for the field's response): 18 s on 16 vCPUs (AMD EPYC)."]}}